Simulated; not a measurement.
{"formula": "CH10BN3", "space_group": "I4_1/amd", "property": "orbital make-up of the electronic states", "method": {"name": "r²SCAN+rVV10, with Löwdin's projections of the states", "program": "our DFT code", "known_error": "In our tests on 61 crystals, our DFT code and VASP agreed within 0.05 eV on a centre and 1 point on a share nine times in ten, but another choice of orbitals often changes a share by 10 to 60% of itself, and typically moves a centre by 0.1 eV, or by 0.3 for an early metal's d and 0.7 for a metal's p."}, "notes": ["Our DFT code projects the states on free atoms' orbitals, made orthogonal by Löwdin's method, and our own script averages over energy, so counts and shares are approximate.", "A shell's centre is the mean energy of the middle 80% of its filled states, over all its element's atoms, and its marks are the means around their 10% and 90% points. Its count includes its share of the bonds, so a formally empty shell has one too.", "What a shell has below the lowest energy that is counted, as in the 2s bands of N, O and F, is left out, so its count can be short.", "Energies are from the valence-band top, and states are counted down to −12 eV. A shell may have gaps between its marks, so its centre is a mean and needn't be a level. Weight in a distant band can pull a mark far out, and the centre too.", "The shares of the highest filled and the lowest empty state are means over any states that are degenerate with them. Those within 0.3 eV can differ, since a flatter band nearby can outweigh that state.", "The rest of the states lies in shells that aren't named, such as most elements' outer s, or in no orbital, as between the atoms.", "The remaining notes are on the crystal's structure and ground state.", "In a crystal of molecules, the gap in r²SCAN+rVV10 was typically 35 to 45% narrower than by G₀W₀ in our tests."], "structure": {"origin_choice": 2, "cell": {"a": 6.504, "c": 23.873}, "sites": [["C", "8e", 0, 0.25, 0.0038], ["H", "16h", 0, 0.0603, 0.2597], ["H", "16h", 0, 0.0726, 0.6762], ["H", "16h", 0, 0.0986, 0.1363], ["H", "16h", 0, 0.1143, 0.8229], ["H", "16h", 0, 0.0946, 0.5542], ["B", "8e", 0, 0.25, 0.1669], ["N", "8e", 0, 0.25, 0.8018], ["N", "16h", 0, 0.0726, 0.7185]], "relaxed_in": "r²SCAN+rVV10", "starting_structure": "a measured one from the Crystallography Open Database"}, "values": {"filled_shells": {"C 2p": {"electrons_per_atom": 1.8, "centre_eV": -6.15, "lower_mark_eV": -8.8, "upper_mark_eV": -4.2}, "H 1s": {"electrons_per_atom": 0.7, "centre_eV": -4.42, "lower_mark_eV": -9.2, "upper_mark_eV": -0.7}, "B 2p": {"electrons_per_atom": 2.9, "centre_eV": -0.95, "lower_mark_eV": -1.4, "upper_mark_eV": -0.5}, "N 2p": {"electrons_per_atom": 4.2, "centre_eV": -5.0, "lower_mark_eV": -9.4, "upper_mark_eV": -0.3}}, "shares_within_0.3_eV_of_the_valence_band_top_percent": {"N 2p": 92, "B 2p": 4, "H 1s": 3, "the rest": 1}, "shares_within_0.3_eV_of_the_conduction_band_bottom_percent": {"C 2p": 41, "N 2p": 39, "H 1s": 3, "B 2p": 2, "the rest": 16}, "shares_of_the_highest_filled_state_percent": {"N 2p": 94, "B 2p": 3, "H 1s": 2, "the rest": 1}, "shares_of_the_lowest_empty_state_percent": {"C 2p": 41, "N 2p": 40, "B 2p": 2, "H 1s": 1, "the rest": 17}}, "ground_state": {"method": "r²SCAN+rVV10", "program": "our DFT code", "energy_above_hull_meV_per_atom": 251, "magnetic_order": "none"}, "notes_on_the_results": {"notes": ["The remaining notes are on the crystal's structure and ground state.", "Its volume ends 8% smaller than in the measured structure from which it began. The calculation leaves out thermal and zero-point expansion."]}, "run_times": {"this_property": ["Our DFT code, r²SCAN+rVV10 single point with density of states (60 atoms, 4×4×4 k-mesh, 9×9×9 k-mesh for the density of states): 43 s on 16 vCPUs (Intel Xeon)."]}}